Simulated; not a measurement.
{"formula": "BaMg2Sb2", "space_group": "P-3m1", "property": "infrared spectrum", "method": {"name": "r²SCAN+rVV10, from the harmonic vibrations at Γ and the Born charges, with the response to a field in r²SCAN", "program": "dft", "known_error": "In our tests of r²SCAN on 200 measured infrared and Raman lines of 41 crystals, half of the frequencies were within 1.6% and nine in ten within 7%, soft ones worst, but no intensity was compared with a measurement."}, "notes": ["By symmetry, the optical modes are 2A1g + 2Eg, seen in Raman spectra alone; and 2A2u + 2Eu, seen in infrared spectra alone.", "The lines are at their harmonic, transverse frequencies. Stability away from Γ wasn't calculated. Intensities are areas, averaged over directions and for a mole of the formula as it's written. A relative one has the largest as 100, and is null where symmetry forbids the line. Brackets give the direction of the field that is absorbed. Only the main shares of the kinetic energy are given. A line with no motion named may still stretch bonds.", "The values leave out spin–orbit coupling.", "The remaining notes are on the crystal's structure and ground state.", "Without spin–orbit coupling, a narrow gap in r²SCAN+rVV10 of a compound of Sb, Te, Hg or Tl can be too wide as well as too narrow.", "With spin–orbit coupling a gap in r²SCAN+rVV10 is usually too narrow, so it needn't be nearer the real one than the gap without."], "caution": "The crystal's structure or ground state is in some doubt; see the notes after the results.", "structure": {"cell": {"a": 4.773, "c": 8.144}, "sites": [["Ba", "1a", 0, 0, 0], ["Mg", "2d", "1/3", "2/3", 0.3764], ["Sb", "2d", "1/3", "2/3", 0.7315]], "relaxed_in": "r²SCAN+rVV10", "starting_structure": "a measured one from the Crystallography Open Database"}, "values": {"infrared_active_lines": 4, "strongest_line_cm-1": 212, "its_intensity_km_per_mol": 785, "total_intensity_km_per_mol": 1332, "highest_polar_longitudinal_frequency_cm-1": 265, "lines": [{"frequency_cm-1": 73, "symmetry": "Eg", "relative_intensity": null, "raman_active": true, "kinetic_energy": "Sb 89%"}, {"frequency_cm-1": 86, "symmetry": "Eu (⊥ c)", "relative_intensity": 13, "raman_active": false, "kinetic_energy": "Ba 68%, Sb 26%"}, {"frequency_cm-1": 108, "symmetry": "A2u (∥ c)", "relative_intensity": 25, "raman_active": false, "kinetic_energy": "Ba 65%, Sb 35%"}, {"frequency_cm-1": 123, "symmetry": "A1g", "relative_intensity": null, "raman_active": true, "kinetic_energy": "Sb 98%"}, {"frequency_cm-1": 212, "symmetry": "Eu (⊥ c)", "relative_intensity": 100, "raman_active": false, "kinetic_energy": "Mg 83%, Sb 17%", "motion": "stretches Mg–Sb"}, {"frequency_cm-1": 219, "symmetry": "A1g", "relative_intensity": null, "raman_active": true, "kinetic_energy": "Mg 98%", "motion": "stretches Mg–Sb"}, {"frequency_cm-1": 228, "symmetry": "Eg", "relative_intensity": null, "raman_active": true, "kinetic_energy": "Mg 89%", "motion": "stretches Mg–Sb"}, {"frequency_cm-1": 246, "symmetry": "A2u (∥ c)", "relative_intensity": 31, "raman_active": false, "kinetic_energy": "Mg 89%", "motion": "stretches Mg–Sb"}]}, "ground_state": {"method": "r²SCAN+rVV10", "program": "dft", "energy_above_hull_meV_per_atom": 0, "magnetic_order": "none"}, "notes_on_the_results": {"notes": ["The Born charges, as means over directions and each element's atoms, are 2.64 for Ba, 1.74 for Mg and −3.06 for Sb.", "The remaining notes are on the crystal's structure and ground state.", "Learned potentials relaxed some other structures of this formula and put them higher, and DFT didn't calculate them, so one may still be lower."]}, "run_times": {"this_property": ["r²SCAN+rVV10 finite-difference Γ-point phonons with their ground state (5 atoms, 144 k-points): 44 s on 16 vCPUs (Intel Xeon).", "r²SCAN DFPT permittivity and Born charges with their ground state (5 atoms, 144 k-points, 600-point k-mesh for the field's response in a reduced basis): 2.7 min on 4 vCPUs (AMD EPYC).", "Together these used 22 vCPU-minutes."]}}